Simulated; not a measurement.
{"formula": "LiPaSe2", "space_group": "R-3m", "property": "magnetic ground state among collinear orders", "method": {"name": "r²SCAN", "program": "dft", "known_error": "On compounds of Ce, Yb and the actinides in our tests, it told rightly whether a magnet has a net moment or is an antiferromagnet in 29 of 41, and gave moments to 30 of 43 that have no magnetic order. Its competing phases and elements may have used any of our builds. Put on one zero, their energies agreed within 0.13 meV per atom in nine of ten, but about one magnetic run in fifty ended in another state."}, "notes": ["The moments are spins alone, and a site's is that within a sphere whose radius is about 0.4 of its atom's shortest bond.", "The values with spin–orbit coupling rest on a further run, with no atom moved and the spins started along c. All the others leave it out.", "Few compounds of Pa have been made, so a missing competing phase is likelier than usual.", "A partly filled 5f shell has several states in r²SCAN, and a calculation can end in one that is up to 0.1 eV per atom above the lowest, with another gap and another ranking of the magnetic orders.", "The moments on protactinium are the spins alone, without the orbital moment, which opposes the spin and is usually as large or larger. The real moments on protactinium, and their order, may be quite different, or they may vanish.", "r²SCAN puts the filled 5f levels of protactinium too high and the empty ones too low, which can close a gap.", "r²SCAN can give a metal moments that are too large, or that the real one lacks, and can choose the wrong order."], "caution": "Some of these results are doubtful; see the notes after them.", "values": {"magnetic_order": "antiferromagnetic", "kind_of_order_is_decided_in_this_method": false, "net_moment_μB_per_formula_unit": 0.0, "site_moments_μB": {"Pa": [1.24, -1.24]}, "with_spin_orbit": {"sizes_of_spin_moments_μB": {"Pa": 1.16}}, "without_it_on_the_same_k_points": {"sizes_of_spin_moments_μB": {"Pa": 1.25}}, "list_of_orders": [{"order": "the ground state's order (spins opposed in none of the Pa–Pa pairs at 3.95 Å and half at 7.22 Å)", "energy_meV_per_magnetic_atom": -1.3}, {"order": "spins opposed in none of the Pa–Pa pairs at 3.95 Å and all at 7.22 Å", "energy_meV_per_magnetic_atom": -0.7}, {"order": "parallel spins", "energy_meV_per_magnetic_atom": 0}, {"order": "spins opposed in 1/3 of the Pa–Pa pairs at 3.95 Å and 5/6 at 7.22 Å", "energy_meV_per_magnetic_atom": 56}]}, "structure": {"cell": {"a": 3.949, "c": 20.556}, "sites": [["Li", "3a", 0, 0, 0], ["Pa", "3b", 0, 0, 0.5], ["Se", "6c", 0, 0, 0.2555]], "relaxed_in": "r²SCAN", "starting_structure": "a calculated one from the Alexandria database"}, "ground_state": {"method": "r²SCAN", "program": "dft", "energy_above_hull_meV_per_atom": 38}, "notes_on_the_results": {"notes": ["By their coarse meshes of k-points, the list's energies can be several meV off.", "The magnetic order is undecided, since the lowest states are too close to rank with confidence. One of them has a net moment of 1.8 μB per formula unit, and the values are for another. Spins are parallel out to 6.84 Å, and opposed in half of the Pa–Pa pairs at 7.22 Å and in none at 7.90 Å. The spins form (001) layers 6.9 Å apart, two up and two down.", "This is the lowest state found from 12 collinear starts. The list's distances and energies, per Pa, are from rougher runs with fewer k-points, on the structure relaxed from parallel spins. With the full k-points, and relaxed only where that promised a gain, this state lies 1.2 meV per Pa below parallel spins. Relaxing this order promised next to no gain, so its structure is the one to which the parallel start relaxed. The list leaves out further states, from +106 up.", "Spin–orbit coupling takes the ground state's density of states at the Fermi level from 0.47 to 0.68 per eV per atom. So large a change may come from a sharp peak, and is then unreliable."]}}